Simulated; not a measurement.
{"formula": "KDySiSe4", "space_group": "P2_1", "property": "relaxed structure and formation energy", "method": {"name": "r²SCAN+rVV10", "program": "our DFT code"}, "notes": ["A learned potential took the relaxation's first steps, and DFT finished it. No distortion of lower symmetry was looked for, except any that an order of spins or orbitals brings, so the crystal may be unstable against one.", "The hull is built from a list of measured and predicted phases of these elements, in the same method. Most of those were relaxed by a learned potential and then loosely by DFT, which in a few left the potential's cell as it was.", "A label such as Se1 counts that element's sites, in the structure's order.", "Our list of phases has no other structure of this formula, so none was compared.", "Dy is calculated as trivalent, with its 4f electrons held in the core, so their moment and levels are left out. Its PAW file is pslibrary's, regenerated with an added f projector that was set by agreement with VASP.", "Holding 4f in the core leaves false steps in formation energy from one lanthanide to the next. The energy above the hull mostly cancels these steps. A frozen 4f shell overstates the lanthanides' contraction. In our r²SCAN tests against measured cells, insulators' volumes were typically 2% too large with Pr or Nd and 1 to 2% too small with Dy to Tm, against 0.5% too large with Y, La or Lu.", "The gap in r²SCAN+rVV10 is usually too narrow, but the 4f levels that are left out, above all Pr's and Tb's, can really lie inside a wide gap, and make the real one narrower still."], "values": {"formation_energy_eV_per_atom": -1.428, "energy_above_hull_meV_per_atom": 0, "band_gap_eV": 2.6, "gap_is_direct": false, "least_direct_gap_eV": 2.64, "density_g_per_cm3": 4.75, "volume_Å3_per_atom": 27.27, "magnetic_order_without_4f_moments": "none", "dimensions_of_bonding": 3, "is_polar": true, "nearest_neighbours_Å": {"Si–Se": 2.24, "Dy–Se": 2.9, "K–Se": 3.28}, "neighbours": {"K": "8 Se at 3.28 to 3.80 Å [1 more Se at 4.26 Å]", "Dy": "7 Se at 2.90 to 3.07 Å", "Si": "4 Se (1 at 2.24, 2 at 2.27 and 1 at 2.28 Å) [SiSe₄ tetrahedron, angles 101 to 115°]", "Se1": "1 Si at 2.27 Å, 2 Dy at 2.90 and 3.07 Å and 1 K at 3.28 Å", "Se2": "1 Si at 2.24 Å, 1 Dy at 2.90 Å and 3 K (1 at 3.33, 1 at 3.46 and 1 at 3.80 Å)", "Se3 and Se4": "1 Si at 2.27 to 2.28 Å, 2 Dy at 2.92 to 2.99 Å and 2 K at 3.39 to 3.49 Å"}, "shortest_distances_of_other_pairs_Å": {"Dy–Si": 3.47, "K–Si": 3.83}, "lowest_mixture_of_other_formulas": [{"formula": "K2Si2Se5", "space_group": "P2_1/c", "share_of_atoms": 0.643, "formation_energy_eV_per_atom": -0.95, "structure_is_by_analogy": true}, {"formula": "Dy2Se3", "space_group": "Pnma", "share_of_atoms": 0.357, "formation_energy_eV_per_atom": -2.2, "structure_is_from": "the Materials Project"}], "energy_above_that_mixture_meV_per_atom": -32}, "structure": {"cell": {"a": 6.618, "b": 6.898, "c": 8.794, "beta": 108.01}, "sites": [["K", "2a", 0.2457, 0, 0.4385], ["Dy", "2a", 0.2687, 0.0113, 0.9483], ["Si", "2a", 0.2818, 0.4748, 0.1776], ["Se", "2a", 0.0735, 0.4177, 0.9239], ["Se", "2a", 0.0838, 0.4741, 0.3433], ["Se", "2a", 0.468, 0.7372, 0.7739], ["Se", "2a", 0.4868, 0.7457, 0.2092]], "relaxed_in": "r²SCAN+rVV10", "before_relaxation": {"source": "a guess, made by putting other elements into another crystal's structure, and relaxing or resizing it with learned potentials", "space_group": "P2_1", "cell": {"a": 6.69, "b": 6.934, "c": 8.972, "beta": 107.53}, "sites": [["K", "2a", 0.2404, 0, 0.4367], ["Dy", "2a", 0.2699, 0.0157, 0.9496], ["Si", "2a", 0.278, 0.477, 0.1711], ["Se", "2a", 0.0712, 0.4119, 0.9258], ["Se", "2a", 0.0784, 0.4761, 0.3325], ["Se", "2a", 0.4713, 0.7437, 0.7788], ["Se", "2a", 0.4798, 0.7477, 0.2012]]}}, "notes_on_the_results": {"notes": ["Through its 7 Se, Dy shares edges with 2 Dy and 3 Si, and corners with 2 Dy and 1 Si. Through its 4 Se, Si shares edges with 3 Dy, and a corner with 1 Dy. That count leaves out K.", "The formation energy is relative to bcc K, hcp Dy (taken without spin, though weak 5d moments would lower that metal by about 20 meV per atom in r²SCAN with 4f frozen), diamond Si and trigonal Se.", "The relaxed crystal is itself among the listed phases, one built by analogy with a form of KPrSiSe₄.", "No moments survive from a start with parallel spins.", "The band gap is indirect, from Γ to a point near k = (0.47, 0, −0.2). The least direct gap lies at the zone-boundary point k = (0.5, 0, −0.5). Here k is in the reciprocal axes of the conventional cell."], "on_the_method": {"known_error": "On compounds with a large volume per atom in our tests, it missed measured formation enthalpies by 0.06 eV per atom and volumes by 1.7% on average. Its competing phases and elements may have used any of our builds. Put on one zero, their energies agreed within 0.13 meV per atom in nine of ten, but about one magnetic run in fifty ended in another state."}}, "run_times": {"relaxation_and_ground_state": ["The learned potential PET-OMat, first guess at the structure, which DFT may not use (14 atoms): 11 s on 4 vCPUs (AMD EPYC).", "Our DFT code, r²SCAN+rVV10 single point (14 atoms, 24 k-points, spin-polarised): 39 s on 4 vCPUs (Intel Xeon).", "Our DFT code, r²SCAN+rVV10 single point (14 atoms, 96 k-points): 21 s on 16 vCPUs (Intel Xeon).", "Our DFT code, r²SCAN+rVV10 relaxation (14 atoms, 24 k-points, 6 steps): 15 s on 16 vCPUs (Intel Xeon).", "Our DFT code, r²SCAN+rVV10 single point with band energies, 2 runs (14 atoms, 24 k-points): 19 s (bands at 37 k-points) and 31 s (bands at 84 k-points) on 16 vCPUs (Intel Xeon).", "Together these used 26 vCPU-minutes."]}}